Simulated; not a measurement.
{"material": "amorphous Si₈₄B₁₆ oxynitride with 59% N", "nominal_atomic_percent": {"B": 6.44, "N": 35.23, "O": 24.49, "Si": 33.84}, "how_its_cells_were_made": "The learned potential PET-MAD-S 1.6 cooled 6 melts of about 98 atoms (starting temperature 4000 to 4300 K) at 110 to 120 K/ps, with its pressure corrected to DFT's, to 45% of their starting temperature, and then to 300 K in a few ps. VASP, in r²SCAN+rVV10 without spin, then relaxed each glass's atoms and volume at 0 K. Springs kept the hot anions from pairing. So fast a quench leaves more disorder than a real glass has, and the composition may really crystallise or unmix.", "cell": "Number 5 of 6. One cell's values scatter about the glass's.", "atoms_in_the_cell": {"B": 6, "N": 34, "O": 24, "Si": 33}, "structure": {"method": "A learned potential's quench, last relaxed in r²SCAN+rVV10 by our DFT code.", "cubic_cell_side_angstrom": 10.248, "positions_angstrom": {"B": [[9.2, 8.17, 7.43], [9.87, 1.15, 1.51], [2.73, 2.42, 3.13], [9.57, 9.19, 9.62], [7.29, 9.51, 8.44], [0.6, 5.82, 3.65]], "N": [[8.43, 1.07, 1.77], [0.18, 3.15, 8.39], [7.97, 2.3, 5.97], [8.98, 5.48, 7.48], [2.1, 5.75, 3.56], [4.57, 2.82, 9.69], [9.31, 2.99, 3.63], [6.48, 9.24, 7.26], [0.31, 3.13, 5.67], [9.37, 8.47, 3.18], [4.06, 4.88, 8.27], [2.64, 4.6, 0.6], [7.74, 4.97, 5.14], [6.47, 8.34, 4.42], [4.17, 8.91, 5.71], [0.72, 0.29, 1.94], [8.67, 9.09, 8.41], [1.39, 5.55, 8.28], [0.36, 8.08, 7.54], [9.43, 4.6, 10.06], [0.18, 5.35, 2.32], [2.79, 2.38, 7.44], [4.1, 10.21, 8.42], [8.49, 7.68, 6.27], [4.74, 6.05, 4.99], [0.07, 0.88, 7.01], [5.37, 3.6, 6.11], [0.59, 9.92, 9.46], [2.5, 1.57, 10.2], [2.29, 7.08, 5.96], [3.87, 2.45, 2.29], [2.86, 7.38, 8.86], [6.75, 8.19, 1.59], [6.48, 2.29, 3.68]], "O": [[7.88, 3.86, 1.75], [2.11, 9.67, 6.87], [7.31, 6.83, 9.37], [10.18, 0.78, 4.36], [2.26, 1.78, 4.22], [10.16, 5.94, 4.83], [6.88, 10.16, 9.6], [6.12, 1.75, 1.1], [5.23, 0.05, 2.81], [6.38, 6.11, 7.03], [2.9, 9.3, 0.52], [4.43, 7.92, 3.14], [8.25, 6.4, 1.58], [1.66, 9.12, 4.22], [1.64, 3.24, 2.72], [8.19, 10.09, 5.38], [8.14, 2.06, 9.53], [9.22, 8.61, 0.51], [6.79, 4.29, 8.77], [5.09, 8.09, 9.94], [0.04, 2.21, 0.75], [2.8, 4.41, 5.82], [5.36, 1.04, 6.03], [5.42, 5.57, 0.32]], "Si": [[5.8, 8.78, 2.84], [9.14, 1.02, 5.79], [3.35, 2.91, 0.64], [10.16, 4.83, 8.52], [7.39, 1.09, 0.34], [3.0, 5.8, 5.04], [6.19, 7.09, 0.3], [4.95, 9.93, 6.88], [7.42, 5.7, 8.22], [6.28, 2.25, 5.46], [7.97, 2.53, 2.7], [0.73, 9.75, 7.74], [9.5, 2.9, 9.76], [9.01, 5.02, 1.4], [0.98, 2.4, 7.13], [2.82, 5.61, 9.24], [0.63, 2.38, 4.14], [8.84, 3.55, 5.19], [0.32, 9.58, 3.38], [6.05, 5.15, 5.74], [3.78, 3.75, 6.93], [1.68, 0.14, 0.48], [5.29, 4.37, 9.38], [5.38, 1.62, 2.53], [8.87, 6.11, 5.82], [3.73, 8.76, 9.46], [3.55, 1.58, 8.83], [1.79, 4.85, 2.1], [1.71, 7.07, 7.58], [2.48, 8.76, 5.57], [7.35, 8.8, 5.78], [8.5, 8.0, 1.86], [4.92, 7.72, 4.71]]}}, "density": {"method": "The volume that VASP's r²SCAN+rVV10 gave after the learned potential's quench.", "known_error": "It was 4% from the measured density (root mean square) in 45 oxide glasses and dense films.", "g_per_cm3": 2.86}, "thermal_conductivity": {"method": "Calculated by the harmonic theory of Allen and Feldman, in r²SCAN+rVV10 without spin, by our plane-wave PAW DFT code. That relaxed the cell's atoms again at its volume, to 0.003 eV/Å, and found its force constants by perturbation theory, at 500 eV and Γ. They were interpolated to 4×4×4 wavevectors, with the long-ranged forces of the Born charges. A mode's diffusivity sums its couplings to the others by the heat flux, and we gave that sum's delta function a Gaussian's standard deviation of 1.9 meV, which is four spacings of the lower half of the modes. The modes have Bose–Einstein statistics, and the structure is frozen at every temperature. Anharmonicity, the long free paths of sound waves, any electrons' heat and a film's interfaces are left out.", "known_error": "It usually reads low, and it failed its check on films. For about 55 bulk oxide glasses at room temperature, it gave a median 0.8 of the measured value, and 0.65 to 1.1 for eight in ten. About a quarter of those were measured as diffusivities, which we multiplied by our own heat capacities. For 19 oxide and nitride films the median was 0.8 too, but that range was 0.5 to 1.6, and it predicted the changes between one laboratory's films no better than assuming none. In–Zn and In–Ga–Zn oxides read 0.45 to 0.75, and no oxide of Hf or Zr could be checked. Other temperatures are nearly unchecked, and the cold values can be much lower still, as Si₃N₄'s was at 100 K.", "cautions": ["Some of these results are doubtful; see the notes after them."], "at_300_k_w_per_m_k": 1.23, "along_x_y_and_z_at_300_k_w_per_m_k": [1.34, 1.19, 1.16], "by_temperature_w_per_m_k": {"100 K": 0.466, "150 K": 0.739, "200 K": 0.95, "250 K": 1.11, "300 K": 1.23, "400 K": 1.39, "500 K": 1.5, "600 K": 1.56}, "notes_on_the_results": {"cautions": ["In this cell, halving or doubling the Gaussian changes the value at 100 K by 12%."]}}, "dielectric_response": {"method": "Perturbation theory in r²SCAN+rVV10 by our DFT code, on a shifted 2×2×2 mesh, with the ions' part from the harmonic modes at Γ. One soft mode can dominate that part in a cell.", "known_error": "These weren't themselves checked against measurements. In 356 oxide cells both constants were a median 2% above those of a method in VASP, whose static constant erred by about 25% against measured oxides. That one was 1.6 to 1.8 times too high for five of nine films with much La or Zr, and only 0.4 to 0.6 of the four highest measured constants, those of Nb₂O₅, SrTa₂O₆, LaLuO₃ and a bismuth borate.", "electronic_dielectric_constant": 3.39, "static_dielectric_constant": 6.77, "mean_born_charges_e": {"B": 2.08, "N": -2.24, "O": -1.9, "Si": 3.31}}, "run_times": ["r²SCAN+rVV10 relaxation, perturbation theory with a field and Allen–Feldman sums in our DFT code (97 atoms): 332 s on 16 vCPUs (AMD EPYC)."]}